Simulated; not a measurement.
{"formula": "Ba5Zr2N6", "space_group": "C2/c", "property": "refractive index and optical absorption", "method": {"name": "r²SCAN by independent particles, moved to HSE06's gap, without excitons, local fields, phonons or spin–orbit coupling", "program": "dft", "known_error": "In our tests on 54 crystals with direct gaps over 1.2 eV, it missed the refractive index measured below the gap by 3% on average, while Abbe numbers were about a quarter too high, and absorption near the edge was often only half the measured."}, "notes": ["The onsets share the error of HSE06's gap. In our tests on 150 semiconductors to which it gave 1 to 4 eV, HSE06 missed the measured gap by 0.3 eV on average, and was up to about 1 eV too narrow in ionic ones.", "The remaining notes are on the crystal's structure and ground state.", "The gap in r²SCAN is typically 20 to 30% too narrow, by our tests."], "structure": {"cell": {"a": 11.22, "b": 7.397, "c": 14.909, "beta": 96.22}, "sites": [["Ba", "4e", 0, 0.0927, 0.25], ["Ba", "8f", 0.038, 0.2282, 0.9786], ["Ba", "8f", 0.1543, 0.4501, 0.7052], ["Zr", "8f", 0.2237, 0.3762, 0.4224], ["N", "8f", 0.0585, 0.4842, 0.3793], ["N", "8f", 0.1439, 0.0974, 0.6623], ["N", "8f", 0.199, 0.0968, 0.4429]], "relaxed_in": "r²SCAN", "starting_structure": "a calculated one from the Materials Project"}, "values": {"refractive_index_at_long_wavelengths": 2.36, "electronic_permittivity": 5.58, "refractive_index_at_589_nm": 2.55, "refractive_index_at_589_nm_by_polarisation": {"at 15° from c": 2.5, "at 21° from a": 2.56, "along b": 2.59}, "birefringence_at_long_wavelengths": 0.06, "birefringence_at_589_nm": 0.094, "abbe_number": null, "onset_of_direct_absorption_at_1_per_μm_eV": 2.62, "onset_above_band_gap_eV": 0.51, "onset_of_direct_absorption_at_10_per_μm_eV": 3.12, "direct_absorption_at_589_nm_per_μm": 0, "efficiency_of_an_ideal_solar_cell_0.5_μm_thick_by_direct_absorption_percent": 10.3}, "ground_state": {"method": "r²SCAN", "program": "dft", "energy_above_hull_meV_per_atom": 91, "magnetic_order": "none"}, "notes_on_the_results": {"notes": ["Every transition is moved up by 0.63 eV, which makes the least direct gap 2.11 eV, as in HSE06. That is also its band gap.", "The transition across r²SCAN's least direct gap, at Γ, is forbidden or nearly so: its Kane energy 2|p|²/m is under 0.01 eV. The first transition at that point whose mean Kane energy is 1 eV or more lies 1.63 eV higher.", "Direct absorption that is under 1 per μm, but can still matter in a thick piece, begins at the least direct gap of 2.11 eV.", "Some polarisation reaches 1 per μm at 2.49 eV, and at 2.70 eV all of them do, a spread of 0.21 eV. The first polarisation lies at 45° from c and the last along b, 90° apart.", "Up to 9 eV, the mean ε₂, smoothed by 0.1 eV, has a peak of 6.7 at 5.2 eV.", "The mean index rises by 0.1989 from 656 to 486 nm, for an Abbe number of 7.8, which doesn't count, since the crystal absorbs at or near those wavelengths.", "Sunlight (AM1.5G) offers 12.2 mA/cm² above the band gap of 2.11 eV, of which a film 500 nm thick on a mirror, with no reflection at its front, absorbs 6.2. With only the radiative loss of a perfect absorber with that gap, a film's efficiency would be 10.3%.", "The remaining notes are on the crystal's structure and ground state.", "Another structure of this formula, one built by analogy with a form of Ba₅Ti₂N₆, in space group P-1, lies 83 meV per atom below the crystal."]}, "run_times": {"this_property": ["HSE06 single point with band energies (26 atoms, 30 k-points, bands at 4 k-points): 57 s on 32 vCPUs (Intel Xeon).", "r²SCAN single point with independent-particle optics (26 atoms, 30 k-points, 287 bands, k·p interpolation between the k-points): 3.9 min on 4 vCPUs (Intel Xeon).", "r²SCAN single point with independent-particle optics (26 atoms, 30 k-points, 1 k-point for the optics, 108 empty bands): 29 s on 16 vCPUs (Intel Xeon).", "Together these used 54 vCPU-minutes."]}}